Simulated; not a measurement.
{"formula": "Pd3PtIn2Te6", "space_group": "P-3m1", "property": "orbital make-up of the electronic states", "method": {"name": "r²SCAN+rVV10, with Löwdin's projections of the states", "program": "our DFT code", "known_error": "In our tests on 61 crystals, our DFT code and VASP agreed within 0.05 eV on a centre and 1 point on a share nine times in ten, but another choice of orbitals often changes a share by 10 to 60% of itself, and typically moves a centre by 0.1 eV, or by 0.3 for an early metal's d and 0.7 for a metal's p."}, "notes": ["Our DFT code projects the states on free atoms' orbitals, made orthogonal by Löwdin's method, and our own script averages over energy, so counts and shares are approximate.", "A shell's centre is the mean energy of the middle 80% of its filled states, over all its element's atoms, and its marks are the means around their 10% and 90% points. Its count includes its share of the bonds, so a formally empty shell has one too.", "Energies are from the Fermi level, and states are counted down to −12 eV, or −17 for In 5s, In 5p, Te 5s and Te 5p. A shell may have gaps between its marks, so its centre is a mean and needn't be a level. Weight in a distant band can pull a mark far out, and the centre too.", "Densities of states are of both spins, and are converged to about 5%, except beside narrow peaks and in dips. Those at the Fermi level are averaged over about 0.1 eV, so beside a steep edge they take in its tail.", "The rest of the states lies in shells that aren't named, such as most elements' outer s, or in no orbital, as between the atoms. Most metals' empty p shells aren't projected on, so their neighbours' counts and shares take in part of that weight.", "These states are calculated without spin–orbit coupling, which would split In 5p, Pt 5d and Te 5p."], "values": {"filled_shells": {"Pd 4d": {"electrons_per_atom": 9.2, "centre_eV": -3.85, "lower_mark_eV": -5.4, "upper_mark_eV": -2.4}, "Pt 5d": {"electrons_per_atom": 8.9, "centre_eV": -4.05, "lower_mark_eV": -5.8, "upper_mark_eV": -2.1}, "In 5s": {"electrons_per_atom": 1.6, "centre_eV": -4.73, "lower_mark_eV": -7.0, "upper_mark_eV": -0.9}, "In 5p": {"electrons_per_atom": 1.5, "centre_eV": null, "lower_mark_eV": null, "upper_mark_eV": -0.9}, "Te 5s": {"electrons_per_atom": 1.8, "centre_eV": -11.88, "lower_mark_eV": -13.0, "upper_mark_eV": -6.8}, "Te 5p": {"electrons_per_atom": 4.1, "centre_eV": -3.64, "lower_mark_eV": -6.2, "upper_mark_eV": -1.2}}, "states_at_the_fermi_level_per_eV_per_atom": 0.32, "mean_states_per_eV_per_atom_in_ranges_from_the_fermi_level": {"−1.5 to 0 eV": 0.37, "−0.3 to 0 eV": 0.22, "0 to 0.3 eV": 0.37, "0 to 1.5 eV": 0.51}, "shares_at_the_fermi_level_percent": {"Te 5p": 46, "Pd 4d": 20, "In 5p": 14, "Te 5s": 6, "In 5s": 6, "Pt 5d": 4, "the rest": 5}, "states_at_the_fermi_level_per_eV_per_atom_of_its_element": {"Pd 4d": 0.26, "Pt 5d": 0.16, "In 5s": 0.11, "In 5p": 0.26, "Te 5s": 0.04, "Te 5p": 0.29}}, "structure": {"cell": {"a": 7.987, "c": 5.372}, "sites": [["Pd", "3e", 0.5, 0, 0], ["Pt", "1a", 0, 0, 0], ["In", "2d", "1/3", "2/3", 0.2999], ["Te", "6i", 0.1697, 0.8303, 0.7478]], "relaxed_in": "r²SCAN+rVV10", "starting_structure": "a calculated one from the Open Quantum Materials Database"}, "ground_state": {"method": "r²SCAN+rVV10", "program": "our DFT code", "energy_above_hull_meV_per_atom": 17, "magnetic_order": "none"}, "notes_on_the_results": {"notes": ["Part of In 5p lies far down, among the s bands, which pull its lower mark down to −11.7 eV, and can pull its centre too, which comes out at −4.18 eV, so neither is given as a value.", "Within 1.5 eV of the Fermi level the density of states, per eV and atom and averaged over about 0.1 eV, is highest (0.69) at −1.30 eV. Within 1.5 eV of the Fermi level it is lowest (0.17) at −0.35 eV."]}, "run_times": {"this_property": ["Our DFT code, r²SCAN+rVV10 single point with density of states (12 atoms, 175 k-points, 1,200-point k-mesh for the density of states): 38 s on 16 vCPUs (AMD EPYC)."]}}